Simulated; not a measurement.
{"formula": "ScTi2Co2", "space_group": "I4/mmm", "property": "Bader charges", "method": {"name": "r²SCAN, with Bader's analysis of the density", "program": "our DFT code", "known_error": "In our tests on over 100 crystals, our DFT code's and VASP's mean charges of an element differed by 0.01 e in the median, and by about 0.3 e at most, in perchlorates, where our DFT code's match a calculation with all the electrons."}, "notes": ["A Bader charge is not an oxidation state: in a salt it's usually smaller, and in an alloy it also counts how the atoms share the space.", "Our own script averages the atoms' charges, and gives any maximum of the density on a bond between two like atoms of a non-metal or metalloid to those atoms.", "Electrons between the atoms, as in an electride, count as an atom's unless the density has a maximum there.", "The remaining notes are on the crystal's structure and ground state.", "r²SCAN puts the magnetic metals Cr, Fe and Co too low in energy beside many of their compounds, so one that has been made can seem unstable, most of all where that element is among its competing phases."], "values": {"mean_charges_e": {"Sc": 1.55, "Ti": 1.07, "Co": -1.84}, "mean_basin_volumes_Å3": {"Sc": 12.2, "Ti": 11.6, "Co": 21.8}}, "structure": {"cell": {"a": 4.07, "c": 9.526}, "sites": [["Sc", "2a", 0, 0, 0], ["Ti", "4d", 0, 0.5, 0.25], ["Co", "4e", 0, 0, 0.3874]], "relaxed_in": "r²SCAN", "starting_structure": "a calculated one from the Alexandria database"}, "ground_state": {"method": "r²SCAN", "program": "our DFT code", "energy_above_hull_meV_per_atom": 159, "magnetic_order": "none"}, "run_times": {"this_property": ["Our DFT code, r²SCAN single point with Bader charges (5 atoms, 1,152 k-points): 14 s on 4 vCPUs (AMD EPYC)."]}}